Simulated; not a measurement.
{"formula": "SrAs", "space_group": "P-6m2", "property": "infrared spectrum", "method": {"name": "r²SCAN+rVV10, from the harmonic vibrations at Γ and the Born charges, with the response to a field in r²SCAN", "program": "dft", "known_error": "In our tests of r²SCAN on 200 measured infrared and Raman lines of 41 crystals, half of the frequencies were within 1.6% and nine in ten within 7%, soft ones worst, but no intensity was compared with a measurement."}, "notes": ["Only a few kinds of bond are examined in naming a mode's motion, so it may also stretch others.", "The lines are at their harmonic, transverse frequencies. Stability away from Γ wasn't calculated. Intensities are areas, averaged over directions and for a mole of the formula as it's written. A relative one has the largest as 100, and is null where symmetry forbids the line. Brackets give the direction of the field that is absorbed. Only the main shares of the kinetic energy are given."], "caution": "Some of these results are doubtful; see the notes after them.", "structure": {"cell": {"a": 4.836, "c": 6.056}, "sites": [["Sr", "1a", 0, 0, 0], ["Sr", "1d", "1/3", "2/3", 0.5], ["As", "2i", "2/3", "1/3", 0.2167]], "relaxed_in": "r²SCAN+rVV10", "starting_structure": "a calculated one from the Alexandria database"}, "values": {"infrared_active_lines": 4, "strongest_line_cm-1": null}, "ground_state": {"method": "r²SCAN+rVV10", "program": "dft", "energy_above_hull_meV_per_atom": 31, "magnetic_order": "none"}, "notes_on_the_results": {"notes": ["In r²SCAN+rVV10 the gap is only 0.19 eV, under the 0.3 eV that we ask of an infrared spectrum. So the spectrum's numbers are only as calculated, and none but the number of lines counts as a value.", "By symmetry, the optical modes are A1′ + E″, seen in Raman spectra alone; 2A2″, seen in infrared spectra alone; and 2E′, seen in both Raman and infrared spectra.", "The Born charges, as means over directions and each element's atoms, are 2.03 for Sr and −2.03 for As. A line's dipole needn't follow from the mean Born charges, since their principal values run from 1.13 to 2.90 for Sr.", "The remaining notes are on the crystal's structure and ground state.", "The crystal lies 31 meV per atom above another structure of this formula, one from the Materials Project in space group P-62m.", "In r²SCAN+rVV10, a gap as narrow as this crystal's is often half the real one, or less."]}, "run_times": {"this_property": ["r²SCAN+rVV10 finite-difference Γ-point phonons with their ground state (4 atoms, 245 k-points): 17 s on 16 vCPUs (Intel Xeon).", "r²SCAN DFPT permittivity and Born charges with their ground state (4 atoms, 245 k-points, 2,156-point k-mesh for the density and further k-points of its own for the field's response): 4.0 min on 4 vCPUs (Intel Xeon).", "Together these used 20 vCPU-minutes."]}}